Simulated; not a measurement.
{"subject": "a clean grain boundary", "material": "Ir (fcc)", "boundary": "Σ17 (223)[1-10] symmetric tilt boundary", "method": "Plane-wave PAW DFT in our DFT code, at 0 K, without vibrations or spin–orbit coupling. The cell is a periodic bicrystal of 54 atoms, with two equivalent boundaries about 13 Å apart. r²SCAN relaxed its atoms (to 0.01 eV/Å, from a shaken start in place of the program's test for saddles) and its third vector, with the other two held at r²SCAN's bulk lattice. The boundary's energy is the bicrystal's excess over the perfect crystal, on the same k-points in the plane. The work of separation is the energy to part one boundary into two faces in the same repeat, so it has no plastic work and no larger reconstruction. The faces are as the cut leaves them, and may keep part of the boundary. r²SCAN relaxed the faces on a coarser mesh, and their energy is on the bicrystal's. The values in PBEsol and RPBE are single points on r²SCAN's structures, scaled evenly to each method's own bulk volume. The bicrystal's mesh has 112 k-points, a Gaussian smearing of 0.15 eV is extrapolated to none, and the smooth cutoff's middle is 570 eV in r²SCAN, 450 eV in PBEsol and 450 eV in RPBE. The search for lower electronic states was on for these energies.", "search": "Potentials only proposed the structures. 4,013 trials, many with annealing, varied the grains' slide and the boundary's number of atoms, in repeats of up to 2 coincidence cells. Most ran on the learned potential NEP89, and the learned potential PET-MAD ranked the best. The first two searches, which were independent, ended on the same energy. r²SCAN relaxed 2 candidates, and this is the lowest that ended soundly, or the simplest within 0.003 J/m² plus 0.7% of it. The cut is the weakest that the potential found among 42 flat and wavy ones.", "lab_check": "This sort missed its lab check, of clean boundaries in metals. The median of three of our higher-energy boundaries stood for a polycrystal. The energies were measured hot, and ours are at 0 K. Works of separation are unchecked.", "our_tests": "These are of samples from all our crystals. Of 62 boundaries searched again, about three times as long and from other seeds, 4 fell by 3 to 5% in energy and no other by over 1%. In 30, grains 1.7 times as thick changed the energy by 1.3% on average (at most 6.5%), and the excess volume by 0.03 Å (10% of its mean). Relaxing 13 again, with no symmetry and the program's own tolerances and test for saddles, left 12 within 0.5%, while one grain of the other transformed. On six, VASP's r²SCAN was within 3% of our DFT code's in the work of separation, and in the energy within 4%, or 0.003 J/m² for a twin of 0.02.", "geometry": {"relation": "The upper grain is the lower one turned by 180° about the boundary's normal.", "disorientation_deg": 61.9, "lower_grain's_directions": {"x": "[1-10]", "y": "[33-4]"}, "r²SCAN_lattice_constants_A": [3.845, 3.845, 3.845], "in_series": ["symmetric tilt about [1-10], at 86.6° (the tilt angle, which is 0° on (001))"]}, "boundary_energy_J_m2": {"r²SCAN": 1.416, "PBEsol": 1.504, "RPBE": 1.282}, "work_of_separation_J_m2": {"r²SCAN": 4.28, "PBEsol": 4.55, "RPBE": 3.45}, "agreement": "The methods agree on the sign of the boundary's energy, and span 16% of r²SCAN's value. The methods agree on the sign of the work of separation, and span 26% of r²SCAN's value.", "r²SCAN_form": {"about": "A bond joins atoms within 3.28 Å. An atom is disturbed if its nearest shells, of twelve or more atoms, lie, as a root mean square, over a tenth of the shortest bond from their places in either grain. A hole's radius is the distance from its middle to the nearest nucleus. Counts are for one boundary.", "excess_volume_A3_per_A2": 0.2, "repeat_in_coincidence_cells": 1, "repeat's_area_A2": 30.5, "the_boundary's_plane_is": "a glide plane", "disturbed_atoms_per_nm2": 32.8, "net_bonds_missing_per_nm2": 13.1, "bonds_cut_in_separation_per_nm2": 39.4, "shortest_distances_A": {"bicrystal": {"Ir–Ir": 2.59}, "bulk": {"Ir–Ir": 2.72}}, "roomiest_hole's_radius_A": {"bicrystal": 2.1, "bulk": 1.92}}, "r²SCAN_sites": {"about": "The 7 most disturbed of the boundary's unlike sites, and then the bulk's.", "columns": ["element", "height_over_the_boundary_A", "in_each_repeat", "bonds", "shortest_bond_A", "mean_bond_A", "voronoi_volume_A3", "bader_charge_e"], "rows": [["Ir", 0.55, 2, 10, 2.59, 2.64, 14.3, 0.01], ["Ir", 1.71, 2, 12, 2.6, 2.74, 14.4, -0.04], ["Ir", 1.34, 2, 11, 2.59, 2.69, 14.4, -0.03], ["Ir", 2.14, 2, 11, 2.63, 2.73, 15.3, 0.0], ["Ir", 0.53, 2, 12, 2.68, 2.79, 15.5, 0.04], ["Ir", 2.78, 2, 12, 2.62, 2.72, 14.0, -0.02], ["Ir", 3.05, 2, 12, 2.62, 2.75, 14.6, -0.01], ["Ir", "bulk", null, 12, 2.72, 2.72, 14.2, 0.0]]}, "r²SCAN_other_forms": [{"repeat_in_coincidence_cells": 1, "boundary_energy_J_m2": 1.687, "excess_volume_A3_per_A2": 0.33}], "r²SCAN_structure": {"about": "The relaxed bicrystal, in Cartesian Å. One boundary lies at z = 12.79, and the other at about 0.", "cell": [[2.719, 0.0, 0.0], [0.0, 11.21, 0.0], [0.0, 0.0, 25.583]], "atoms": ["Ir 2.04 7.93 0.53", "Ir 0.68 10.23 0.55", "Ir 0.68 5.77 1.34", "Ir 2.04 3.34 1.71", "Ir 0.68 1.12 2.14", "Ir 2.04 10.06 2.78", "Ir 0.68 7.75 3.05", "Ir 2.04 5.42 3.62", "Ir 0.68 3.13 4.07", "Ir 2.04 0.82 4.51", "Ir 0.68 9.71 5.07", "Ir 2.04 7.42 5.40", "Ir 0.68 5.10 5.94", "Ir 2.04 2.80 6.40", "Ir 0.68 0.50 6.85", "Ir 2.04 9.40 7.39", "Ir 0.68 7.10 7.72", "Ir 2.04 4.78 8.28", "Ir 0.68 2.47 8.72", "Ir 2.04 0.19 9.18", "Ir 0.68 9.06 9.75", "Ir 2.04 6.75 10.02", "Ir 0.68 4.48 10.66", "Ir 2.04 2.27 11.08", "Ir 0.68 11.05 11.45", "Ir 0.68 6.58 12.24", "Ir 2.04 8.89 12.26", "Ir 0.68 3.28 13.32", "Ir 2.04 0.98 13.34", "Ir 2.04 5.44 14.13", "Ir 0.68 7.87 14.50", "Ir 2.04 10.09 14.93", "Ir 0.68 1.15 15.57", "Ir 2.04 3.46 15.84", "Ir 0.68 5.79 16.41", "Ir 2.04 8.08 16.86", "Ir 0.68 10.39 17.30", "Ir 2.04 1.50 17.86", "Ir 0.68 3.79 18.19", "Ir 2.04 6.11 18.73", "Ir 0.68 8.41 19.19", "Ir 2.04 10.71 19.64", "Ir 0.68 1.81 20.19", "Ir 2.04 4.11 20.51", "Ir 0.68 6.43 21.07", "Ir 2.04 8.74 21.51", "Ir 0.68 11.02 21.97", "Ir 2.04 2.15 22.54", "Ir 0.68 4.46 22.81", "Ir 2.04 6.73 23.45", "Ir 0.68 8.94 23.87", "Ir 2.04 0.16 24.25", "Ir 2.04 4.63 25.04", "Ir 0.68 2.32 25.05"]}, "run_times": ["search for the boundary's low forms, on the learned potential NEP89 (in LAMMPS) and the learned potential PET-MAD, 2 runs: 837 to 978 s each on 16 vCPUs (AMD EPYC).", "r²SCAN relaxation of the bulk, in our DFT code (1 atoms): 14 s on 16 vCPUs (AMD EPYC).", "r²SCAN relaxation of one form of the boundary, with single points of it and of the perfect crystal, in our DFT code, 2 runs (52 to 54 atoms): 165 to 238 s each on 16 vCPUs (AMD EPYC).", "r²SCAN single points of the bicrystal and the perfect crystal, in our DFT code, 2 runs (52 to 54 atoms): 1,341 to 1,404 s each on 16 vCPUs (AMD EPYC).", "search for the weakest cut, on the learned potential PET-MAD (54 atoms): 74 s on 16 vCPUs (AMD EPYC).", "r²SCAN relaxation and single point of the cleaved cell, in our DFT code (54 atoms): 1,098 s on 16 vCPUs (AMD EPYC).", "PBEsol relaxation of the bulk, in our DFT code (1 atoms): 16 s on 16 vCPUs (AMD EPYC).", "PBEsol single points of the bicrystal and the perfect crystal, in our DFT code (54 atoms): 623 s on 16 vCPUs (AMD EPYC).", "PBEsol single point of the cleaved cell, in our DFT code (54 atoms): 396 s on 16 vCPUs (AMD EPYC).", "RPBE relaxation of the bulk, in our DFT code (1 atoms): 12 s on 16 vCPUs (AMD EPYC).", "RPBE single points of the bicrystal and the perfect crystal, in our DFT code (54 atoms): 543 s on 16 vCPUs (AMD EPYC).", "RPBE single point of the cleaved cell, in our DFT code (54 atoms): 383 s on 16 vCPUs (AMD EPYC)."]}